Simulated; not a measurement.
{"formula": "NaH2Cl3", "space_group": "P2_1/m", "property": "band gap", "method": {"name": "HSE06, without phonons or spin–orbit coupling, but for the values that name the coupling", "program": "dft"}, "structure": {"cell": {"a": 5.472, "b": 4.083, "c": 10.838, "beta": 85.35}, "sites": [["Na", "2e", 0.2653, 0.25, 0.4217], ["H", "2e", -0.2307, 0.25, 0.2175], ["H", "2e", 0.5408, 0.25, 0.8294], ["Cl", "2e", 0.7534, 0.25, 0.767], ["Cl", "2e", 0.7656, 0.25, 0.4103], ["Cl", "2e", 0.7488, 0.25, 0.0973]], "relaxed_in": "r²SCAN+rVV10", "starting_structure": "a calculated one from the Alexandria database"}, "values": {"band_gap_eV": 6.65, "gap_type": "direct", "valence_top_at": "Γ", "conduction_bottom_at": "Γ", "least_direct_gap_eV": 6.65, "band_gap_with_spin_orbit_eV": 6.64}, "ground_state": {"method": "r²SCAN+rVV10", "program": "dft", "energy_above_hull_meV_per_atom": 31, "band_gap_eV": 5.83, "magnetic_order": "none"}, "notes_on_the_results": {"notes": ["The gap with spin–orbit coupling is HSE06's, less the 0.01 eV that the coupling takes from the gap in r²SCAN on this structure."], "on_the_method": {"known_error": "In our tests on 19 halides to which it gave over 6 eV, HSE06 was 2 eV narrower than the measured gap on average."}}, "run_times": {"this_property": ["HSE06 single point with band energies (12 atoms, 30 k-points, bands at 6 k-points): 12 s on 16 vCPUs (Intel Xeon).", "r²SCAN single point, 2 runs (12 atoms): 9 s (168 k-points) and 14 s (48 k-points) on 4 vCPUs.", "r²SCAN single point with band energies (12 atoms, 48 k-points, bands at 102 k-points): 9 s on 16 vCPUs (Intel Xeon).", "r²SCAN single point with band energies (12 atoms, 48 k-points, bands at 5 k-points): 10 s on 4 vCPUs (Intel Xeon).", "r²SCAN+SOC single point with band energies (12 atoms, 48 k-points, with a search for the band edges over many further k-points): 7 s on 16 vCPUs (Intel Xeon).", "Together these used 9.7 vCPU-minutes.", "Of these, the runs added for a study of the band edges with spin–orbit coupling (methods run: r²SCAN, r²SCAN+SOC) used 6.5 vCPU-minutes.", "A calculation may also rest on runs that weren't added for it."]}}